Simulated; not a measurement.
{"formula": "CuNbF6", "space_group": "Fm-3m", "property": "band gap under pressure", "method": {"name": "r²SCAN, from cells of slightly less and more volume with the shape and atoms relaxed, at 0 K", "program": "dft", "known_error": "In our tests of r²SCAN on nine mostly stiff crystals without moments, the gap's dE/d ln V was on average 1.0 eV from the measured one and its dE/dP 7 meV per GPa, though a soft crystal's error per GPa can be many times that."}, "notes": ["The remaining notes are on the crystal's structure and ground state.", "r²SCAN puts Cu's and Ag's filled d levels too high, so such a compound's gap is typically 1 to 2 eV too narrow, and can close."], "structure": {"cell": {"a": 8.13}, "sites": [["Cu", "4a", 0, 0, 0], ["Nb", "4b", 0.5, 0.5, 0.5], ["F", "24e", 0.2643, 0, 0]], "relaxed_in": "r²SCAN", "starting_structure": "a calculated one from the Open Quantum Materials Database"}, "values": {"gap_slope_with_pressure_meV_per_GPa": -42.1, "gap_slope_with_log_volume_eV": 2.12, "least_direct_gap_slope_with_log_volume_eV": 2.12, "hydrostatic_bulk_modulus_GPa": 50.3}, "ground_state": {"method": "r²SCAN", "program": "dft", "energy_above_hull_meV_per_atom": 46, "band_gap_eV": 0.7, "magnetic_order": "none"}, "notes_on_the_results": {"notes": ["With 2% less and more volume (steps of 0.02 in ln V), and the shape and atoms relaxed, the pressure changes by +1.09 and −0.92 GPa, which is a bulk modulus of 50.3 GPa.", "The r²SCAN gap changes by −41 meV when squeezed and by +43 meV when stretched, so dE/d ln V is 2.12 eV and dE/dP is −42.1 meV per GPa.", "The gap stays direct, so the least direct gap has nearly the same slope."]}, "run_times": {"this_property": ["r²SCAN relaxation in a fixed cell, 3 runs (8 atoms, 7×7×7 k-mesh): from 8 s (1 step) to 12 s (3 steps) on 4 vCPUs (AMD EPYC), summing to 31 s.", "r²SCAN single point with band energies, 3 runs (8 atoms, 6×6×6 k-mesh, bands at 24 k-points): 7 to 8 s each on 4 vCPUs (AMD EPYC), summing to 23 s.", "Together these used 3.6 vCPU-minutes."]}}